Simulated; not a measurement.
{"formula": "GeSiS3", "space_group": "P2_1/c", "property": "orbital make-up of the electronic states", "method": {"name": "r²SCAN+rVV10, with Löwdin's projections of the states", "program": "our DFT code", "known_error": "In our tests on 61 crystals, our DFT code and VASP agreed within 0.05 eV on a centre and 1 point on a share nine times in ten, but another choice of orbitals often changes a share by 10 to 60% of itself, and typically moves a centre by 0.1 eV, or by 0.3 for an early metal's d and 0.7 for a metal's p."}, "notes": ["Our DFT code projects the states on free atoms' orbitals, made orthogonal by Löwdin's method, and our own script averages over energy, so counts and shares are approximate.", "A shell's centre is the mean energy of the middle 80% of its filled states, over all its element's atoms, and its marks are the means around their 10% and 90% points. Its count includes its share of the bonds, so a formally empty shell has one too.", "Energies are from the valence-band top, and states are counted down to −17 eV. A shell may have gaps between its marks, so its centre is a mean and needn't be a level. Weight in a distant band can pull a mark far out, and the centre too.", "The shares of the highest filled and the lowest empty state are means over any states that are degenerate with them. Those within 0.3 eV can differ, since a flatter band nearby can outweigh that state.", "The rest of the states lies in shells that aren't named, such as most elements' outer s, or in no orbital, as between the atoms.", "The remaining notes are on the crystal's structure and ground state.", "The gap in r²SCAN+rVV10 is typically 20 to 30% too narrow, by our tests."], "structure": {"cell": {"a": 7.05, "b": 10.49, "c": 6.562, "beta": 107.14}, "sites": [["Ge", "4e", 0.1245, 0.0429, 0.2774], ["Si", "4e", 0.3083, 0.7245, 0.4861], ["S", "4e", 0.0492, 0.664, 0.9], ["S", "4e", 0.2169, 0.5295, 0.4398], ["S", "4e", 0.5084, 0.7355, 0.8039]], "relaxed_in": "r²SCAN+rVV10", "starting_structure": "a calculated one from the Alexandria database"}, "values": {"filled_shells": {"Ge 4s": {"electrons_per_atom": 1.9, "centre_eV": -5.98, "lower_mark_eV": -10.4, "upper_mark_eV": -0.5}, "Ge 4p": {"electrons_per_atom": 1.8, "centre_eV": null, "lower_mark_eV": null, "upper_mark_eV": -0.7}, "Si 3p": {"electrons_per_atom": 2.2, "centre_eV": null, "lower_mark_eV": null, "upper_mark_eV": -2.9}, "S 3p": {"electrons_per_atom": 4.5, "centre_eV": -2.86, "lower_mark_eV": -6.6, "upper_mark_eV": -0.8}}, "shares_within_0.3_eV_of_the_valence_band_top_percent": {"S 3p": 64, "Ge 4s": 19, "Ge 4p": 13, "Si 3p": 1, "the rest": 3}, "shares_within_0.3_eV_of_the_conduction_band_bottom_percent": {"Ge 4p": 61, "S 3p": 20, "Si 3p": 3, "the rest": 15}, "shares_of_the_highest_filled_state_percent": {"S 3p": 62, "Ge 4s": 19, "Ge 4p": 15, "Si 3p": 1, "the rest": 3}, "shares_of_the_lowest_empty_state_percent": {"Ge 4p": 65, "S 3p": 18, "Si 3p": 3, "the rest": 15}}, "ground_state": {"method": "r²SCAN+rVV10", "program": "our DFT code", "energy_above_hull_meV_per_atom": 26, "magnetic_order": "none"}, "notes_on_the_results": {"notes": ["Part of Ge 4p lies far down, among the s bands, which pull its lower mark down to −12.1 eV, and can pull its centre too, which comes out at −3.68 eV, so neither is given as a value.", "Part of Si 3p lies far down, among the s bands, which pull its lower mark down to −13.5 eV, and can pull its centre too, which comes out at −7.04 eV, so neither is given as a value."]}, "run_times": {"this_property": ["Our DFT code, r²SCAN+rVV10 single point with density of states (20 atoms, 48 k-points, 486-point k-mesh for the density of states): 61 s on 16 vCPUs (Intel Xeon)."]}}